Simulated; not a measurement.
{"formula": "HfZr2NiIr2Ga3", "space_group": "Amm2", "property": "surface energy and work function", "of": {"face": "(0 1 1)", "terminations": ["Ga, with ZrNiGa at 1.64 Å, Ga at 3.27 Å, Ir at 3.73 Å and Hf at 4.08 Å beneath it as cut", "Ir, with Zr at 0.35 Å beneath it as cut"]}, "method": {"name": "r²SCAN on a slab", "program": "dft", "known_error": "In our r²SCAN tests, work functions were 0.2 eV too low on average and up to 0.7 (37 faces of 16 crystals), and five elements' mean surface energies within 21% of measurement; compounds' are untested."}, "notes": ["The slab has no spin, so any moment that Ni would take up at the face is left out.", "The surface stress is rough: in our test on one face of a metal, it went from 0.8 to 1.9 N/m with the mesh and the thickness.", "The cut breaks 16.9 Zr–Ga (2.98 to 2.99 Å), 12.7 Ir–Ga (2.71 to 2.73 Å), 8.5 Hf–Ga (3.02 Å), 8.5 Zr–Ir (2.78 Å) and 4.2 Zr–Ni (2.83 Å) bonds per nm², for the two new faces together.", "The slab's two sides differ, so its energy and stress are their means, and any pair of numbers is in the order of the terminations.", "The slab is bare and stoichiometric. A learned potential (PET-OMat) chose its cut and starting positions, from which r²SCAN relaxed it, with its middle held. A reconstruction may have been missed, and no other thickness was tried.", "The values leave out spin–orbit coupling."], "values": {"mean_surface_energy_J_per_m2": 2.18, "work_function_eV": [4.29, 4.04], "mean_tensile_surface_stress_averaged_over_directions_N_per_m": 0.2, "outer_atoms_move_out_from_slab_middle_A": [{"Ga": -0.47}, {"Ir": -0.16}]}, "structure": {"cell": {"a": 3.265, "b": 12.52, "c": 7.257}, "sites": [["Hf", "2a", 0, 0, 0], ["Zr", "4d", 0, 0.1955, 0.4146], ["Ni", "2a", 0, 0, 0.611], ["Ir", "4e", 0.5, 0.1654, 0.1093], ["Ga", "2b", 0.5, 0, 0.3497], ["Ga", "4e", 0.5, 0.1301, 0.741]], "relaxed_in": "r²SCAN", "starting_structure": "a calculated one from the Open Quantum Materials Database", "slab": {"atoms": 18, "thickness_A": 12.6, "surface_cell": {"a": 3.26, "b": 7.24, "gamma": 90.0}}}, "ground_state": {"method": "r²SCAN", "program": "dft", "energy_above_hull_meV_per_atom": 1, "magnetic_order": "none"}, "notes_on_the_results": {"notes": ["Another cut of this face gives 2.14 J/m², as the mean of its two sides."]}, "run_times": {"this_property": ["The learned potential PET-OMat, first guess at the structure, which DFT may not use (9 atoms): 11 s on 4 vCPUs (AMD EPYC).", "The learned potential PET-OMat, screening and relaxations of candidate slabs, 3 runs (at most 112 atoms): from 41 s (1 face) to 3.1 min (12 faces) on 16 vCPUs (Intel Xeon), summing to 4.7 min.", "r²SCAN relaxation in a fixed cell, 4 runs (cell with vacuum): from 43 s (18 atoms, 60 k-points, 5 steps) to 3.9 min (45 atoms, 25 k-points, 7 steps) on 16 vCPUs (Intel Xeon), summing to 7.9 min.", "r²SCAN single point, 8 runs: from 21 s (9 atoms, 1,496 k-points) to 2.3 min (45 atoms, 49 k-points, cell with vacuum) on 16 vCPUs, summing to 10 min.", "Together these used 6.0 vCPU-hours.", "These runs were for 4 cuts of its faces together."]}}